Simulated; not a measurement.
{"material": "amorphous SiO₂/largely crystalline HfO₂ with an oxide layer of 75% Zr and 25% P", "family": "dipole layers between amorphous silica and largely crystalline hafnia", "design": {"dopant": "P", "codopant": "Zr", "share": 75}, "added_cations_1e14_per_cm2": {"P": 1.81, "Zr": 5.44}, "method": "Learned potentials made this structure. NEP89 quenched the two films, and PET-MAD relaxed them, and then, with every mass set to 25 u, melted the middle of the stack at 5000 K, held it at 3200 K for 4.5 ps, cooled it to 1400 K in 9 ps and then to 100 K, and relaxed it. r²SCAN at 500 eV (PAW, Γ point, dipole correction) then relaxed it for up to 12 steps, towards 0.12 eV/Å. Atoms tagged 0 stayed where the potentials put them, and those tagged 2 moved as one body. The undoped stacks' and crystalline oxides' values were calculated beforehand in the DFT code, with the same PAW files. A threshold shift is the vacuum step of a blank, which is the same stack with a layer of HfO₂, less this stack's. In trials with P alone, no chain of bonds joined the silica to the hafnia in 3 of 16 cells. The shift of such a cell is that of two separate faces with the oxide between them, and not of a bonded gate stack.", "check_against_measurements": "This method missed its check: for six elements, differences between mean shifts were 0.32 V off, where 0.25 was allowed and predicting no change gives 0.44. That supports a large change's direction, and not its size. The other quantities are unchecked. No measured shift was compared for P. No measured shift was compared for Zr.", "limits": "There is no silicon channel, gate metal or fixed charge, and the layer was put at the interface by hand. The potentials have no explicit long-range electrostatics. PET-MAD's energies favour large dipoles more than r²SCAN's do, so it probably exaggerates differences between layers. The slab's free faces can set its gap. The melt's height is fixed by an assumed volume for each oxide, which the added thickness mostly repeats.", "note": "This is one small glass. Its step scatters from glass to glass by 0.6 to 1.2 V, depending on the layer, so only the mean of many is a prediction. A state's shares are as the DFT code divides it among the atoms, and another division would give other shares.", "zero_of_the_shifts": "The blank only adds HfO₂ to HfO₂, which should shift nothing, yet its vacuum step lies 0.26 ± 0.05 V from that of the stack with no layer, for an unknown cause. So the zero of these shifts is unsure by about that much, and those from the blank were mostly more negative than the measured ones. This layer's mean shift is negative from the blank and positive from the stack with no layer, so the calculation doesn't show which way it moves a threshold.", "threshold_shift_of_all_cells_V": {"mean": -0.114, "standard_error": 0.075, "cells": 125, "mean_from_the_stack_with_no_layer": 0.138}, "r2SCAN": {"vacuum_step_hafnia_less_silica_eV": -0.692, "slab_gap_eV": 4.301, "highest_filled_state_shares": {"O": 0.95, "Si": 0.0, "Hf": 0.04, "P": 0.0, "Zr": 0.0}, "lowest_empty_state_shares": {"O": 0.37, "Si": 0.0, "Hf": 0.14, "P": 0.0, "Zr": 0.49}, "threshold_shift_V": -0.985, "largest_force_left_eV_per_angstrom": 0.079, "dopants": {"P": {"effective_coordination_number": 3.94, "oxygen_bond_angstrom": 1.538, "share_of_its_oxygens_on_Si": 0.5, "share_of_its_oxygens_on_Hf": 0.38}, "Zr": {"effective_coordination_number": 5.18, "oxygen_bond_angstrom": 2.065, "share_of_its_oxygens_on_Si": 0.28, "share_of_its_oxygens_on_Hf": 0.56}}, "Si_O_Si_bridges": 43, "oxygens_on_one_Si": 10, "O_O_bonds": 0}, "structure_from_the_learned_potentials": {"cell_angstrom": [10.5, 10.5, 29.0], "elements": "O O O O Si O O Si Si Si O O Si O O O O Si Si O O O O O Si Si O Si O O O O O Si Si Si O Si Si Si Si O O O O O O Si O O O O O O O O O O Si Si Si O O Si O O Si O O O Si O O O Hf O O Hf O O O Hf O O Hf O Hf Hf O O O O Hf Hf Hf O O O Hf Hf O O O O O O O Hf Hf Hf Hf O O Hf Hf O O O O Hf O O Hf Hf O Hf O Hf O O O Hf O O O O O O Hf O O O O O P O O O O O P O O O O O O O Zr O Zr O Zr Zr O O Zr O Zr", "tags": "0100101111100111011011101001101010000000011100100110101000010000011011102121121212222122211211122112222222111111122211111211211212121212222212111111111111111111111111111", "positions_angstrom": [[6.782, 2.084, 7.241], [8.905, 8.315, 10.743], [2.41, 1.189, 8.039], [6.141, 0.869, 5.002], [1.219, 6.342, 12.041], [6.708, 7.78, 6.27], [7.788, 6.91, 12.724], [0.092, 2.019, 10.632], [10.388, 5.055, 9.558], [6.661, 0.572, 13.66], [3.329, 3.65, 12.34], [4.824, 8.987, 5.122], [7.979, 6.825, 6.688], [5.518, 2.461, 11.514], [4.465, 6.304, 9.506], [1.022, 5.821, 10.494], [10.348, 5.186, 7.923], [2.526, 0.457, 9.498], [8.342, 7.245, 9.621], [9.706, 1.882, 7.644], [1.514, 1.314, 10.403], [7.074, 9.707, 14.532], [8.976, 5.785, 9.98], [5.014, 4.557, 7.438], [5.317, 0.931, 10.997], [10.426, 5.354, 6.308], [1.465, 5.712, 5.856], [9.115, 2.367, 13.15], [2.125, 9.42, 9.102], [2.702, 5.34, 8.134], [10.462, 3.499, 9.977], [10.083, 3.88, 5.751], [10.393, 2.048, 12.22], [9.359, 0.531, 8.478], [7.016, 2.098, 5.628], [4.957, 0.007, 5.73], [5.346, 5.989, 5.18], [6.513, 0.741, 8.098], [1.21, 9.049, 7.762], [5.143, 7.518, 5.79], [9.977, 2.309, 6.097], [6.765, 7.18, 9.984], [4.896, 7.732, 11.802], [1.526, 5.291, 13.184], [9.336, 6.486, 5.812], [7.905, 10.429, 8.117], [3.873, 0.463, 10.412], [2.366, 6.455, 7.007], [0.948, 1.643, 5.762], [5.743, 0.118, 12.358], [6.229, 0.894, 9.669], [7.331, 5.355, 6.877], [3.831, 8.526, 14.078], [8.602, 1.874, 5.288], [4.076, 3.718, 9.817], [1.222, 7.476, 7.552], [6.362, 3.542, 5.228], [3.753, 7.246, 6.653], [2.174, 0.802, 6.442], [5.455, 6.646, 10.697], [5.979, 4.816, 6.158], [10.334, 9.829, 8.037], [5.356, 10.391, 7.327], [4.13, 4.898, 8.755], [1.809, 9.721, 6.414], [2.472, 7.48, 12.105], [4.571, 3.736, 11.375], [3.577, 0.885, 5.622], [9.473, 1.011, 10.007], [5.614, 5.134, 11.425], [9.024, 7.891, 12.343], [8.545, 7.534, 8.008], [7.594, 5.54, 22.172], [5.443, 4.101, 13.806], [2.343, 6.659, 22.469], [4.318, 7.002, 18.184], [1.601, 3.726, 15.496], [9.345, 1.407, 22.47], [9.92, 2.071, 17.689], [7.592, 8.066, 21.98], [2.742, 9.522, 19.46], [4.093, 4.075, 23.569], [4.085, 2.818, 21.986], [5.843, 8.031, 23.932], [2.342, 1.41, 22.47], [5.82, 6.794, 20.359], [5.845, 6.657, 22.464], [4.092, 9.324, 23.567], [2.346, 5.225, 23.998], [9.256, 9.369, 19.86], [9.209, 10.227, 15.877], [0.59, 8.065, 21.983], [4.011, 8.049, 19.898], [2.576, 0.4, 17.825], [7.774, 6.165, 16.371], [5.846, 5.223, 23.992], [0.591, 2.816, 21.988], [5.889, 6.966, 15.938], [7.609, 8.14, 19.808], [5.844, 1.408, 22.469], [9.344, 2.78, 23.94], [2.34, 8.032, 23.938], [5.843, 10.472, 23.995], [2.344, 10.474, 23.996], [4.093, 0.293, 22.176], [7.592, 2.816, 21.984], [6.581, 4.481, 17.253], [9.95, 5.777, 18.79], [7.657, 2.781, 19.866], [0.504, 2.661, 19.437], [4.211, 2.733, 19.871], [2.333, 1.937, 20.289], [0.493, 7.47, 18.391], [0.593, 9.321, 23.567], [7.594, 9.32, 23.565], [9.344, 10.47, 23.997], [2.909, 6.132, 16.04], [6.028, 4.0, 20.001], [2.32, 7.096, 20.405], [9.109, 0.21, 18.288], [9.218, 3.999, 19.633], [7.594, 0.291, 22.178], [5.683, 5.515, 18.73], [4.197, 7.732, 16.191], [9.342, 8.029, 23.935], [5.828, 0.101, 18.492], [9.518, 5.462, 16.937], [7.595, 4.074, 23.565], [5.74, 9.289, 19.947], [9.342, 5.223, 23.994], [4.317, 9.586, 17.235], [0.594, 4.072, 23.571], [0.659, 10.474, 18.596], [5.842, 2.783, 23.937], [9.226, 6.85, 20.382], [0.594, 0.289, 22.177], [0.595, 5.538, 22.178], [2.342, 2.782, 23.942], [9.345, 6.657, 22.465], [4.085, 8.068, 21.982], [1.1, 4.58, 18.842], [4.092, 5.542, 22.177], [5.832, 1.478, 20.328], [4.117, 6.184, 13.532], [3.791, 7.536, 12.936], [1.889, 2.426, 17.795], [6.072, 1.533, 14.812], [7.99, 1.203, 13.004], [9.615, 2.441, 14.659], [7.53, 6.621, 18.4], [8.535, 9.254, 14.915], [4.307, 1.483, 18.267], [10.423, 7.153, 12.492], [7.386, 1.485, 18.285], [4.066, 3.702, 15.989], [1.768, 0.497, 16.025], [8.443, 3.718, 12.526], [8.507, 7.854, 15.492], [5.965, 3.397, 15.575], [7.596, 4.736, 14.95], [3.106, 4.505, 14.161], [9.176, 9.127, 13.459], [0.789, 8.657, 19.85], [2.479, 4.519, 17.231], [9.333, 1.499, 20.217], [3.913, 4.358, 18.695], [7.139, 5.028, 13.058], [7.477, 9.422, 18.076], [0.549, 2.06, 15.998]]}, "structure_after_r2SCAN": {"cell_angstrom": [10.5, 10.5, 29.0], "elements": "O O O O Si O O Si Si Si O O Si O O O O Si Si O O O O O Si Si O Si O O O O O Si Si Si O Si Si Si Si O O O O O O Si O O O O O O O O O O Si Si Si O O Si O O Si O O O Si O O O Hf O O Hf O O O Hf O O Hf O Hf Hf O O O O Hf Hf Hf O O O Hf Hf O O O O O O O Hf Hf Hf Hf O O Hf Hf O O O O Hf O O Hf Hf O Hf O Hf O O O Hf O O O O O O Hf O O O O O P O O O O O P O O O O O O O Zr O Zr O Zr Zr O O Zr O Zr", "tags": "0100101111100111011011101001101010000000011100100110101000010000011011102121121212222122211211122112222222111111122211111211211212121212222212111111111111111111111111111", "positions_angstrom": [[6.782, 2.084, 7.241], [8.878, 8.346, 10.678], [2.41, 1.189, 8.039], [6.141, 0.869, 5.002], [1.191, 6.374, 11.937], [6.708, 7.78, 6.27], [7.802, 6.877, 12.621], [0.075, 2.009, 10.629], [10.355, 5.04, 9.543], [6.588, 0.471, 13.55], [3.222, 3.66, 12.202], [4.824, 8.987, 5.122], [7.979, 6.825, 6.688], [5.466, 2.415, 11.517], [4.438, 6.331, 9.454], [0.998, 5.838, 10.407], [10.348, 5.186, 7.923], [2.501, 0.448, 9.488], [8.333, 7.241, 9.6], [9.706, 1.882, 7.644], [1.493, 1.308, 10.388], [6.993, 9.62, 14.444], [8.945, 5.773, 9.97], [5.014, 4.557, 7.438], [5.28, 0.907, 10.958], [10.426, 5.354, 6.308], [1.465, 5.712, 5.856], [8.998, 2.284, 13.042], [2.116, 9.411, 9.098], [2.702, 5.34, 8.134], [10.437, 3.492, 9.985], [10.083, 3.88, 5.751], [10.358, 1.992, 12.217], [9.359, 0.531, 8.478], [7.016, 2.098, 5.628], [4.957, 0.007, 5.73], [5.346, 5.989, 5.18], [6.513, 0.741, 8.098], [1.21, 9.049, 7.762], [5.143, 7.518, 5.79], [9.977, 2.309, 6.097], [6.752, 7.181, 9.915], [4.891, 7.744, 11.716], [1.424, 5.312, 13.081], [9.336, 6.486, 5.812], [7.905, 10.429, 8.117], [3.85, 0.446, 10.373], [2.366, 6.455, 7.007], [0.948, 1.643, 5.762], [5.677, 0.015, 12.265], [6.218, 0.915, 9.654], [7.331, 5.355, 6.877], [3.764, 8.503, 13.941], [8.602, 1.874, 5.288], [4.125, 3.703, 9.79], [1.222, 7.476, 7.552], [6.362, 3.542, 5.228], [3.753, 7.246, 6.653], [2.174, 0.802, 6.442], [5.447, 6.654, 10.627], [5.979, 4.816, 6.158], [10.334, 9.829, 8.037], [5.356, 10.391, 7.327], [4.13, 4.898, 8.755], [1.809, 9.721, 6.414], [2.463, 7.475, 11.944], [4.565, 3.727, 11.377], [3.577, 0.885, 5.622], [9.452, 1.008, 10.004], [5.608, 5.139, 11.328], [9.007, 7.898, 12.263], [8.545, 7.534, 8.008], [7.437, 5.346, 21.895], [5.393, 4.046, 13.574], [2.185, 6.465, 22.192], [4.171, 6.808, 17.927], [1.486, 3.605, 15.284], [9.187, 1.214, 22.193], [9.782, 1.928, 17.471], [7.435, 7.872, 21.703], [2.586, 9.337, 19.198], [3.935, 3.882, 23.292], [3.927, 2.625, 21.709], [5.686, 7.838, 23.655], [2.185, 1.217, 22.193], [5.66, 6.611, 20.093], [5.688, 6.464, 22.187], [3.935, 9.131, 23.29], [2.188, 5.031, 23.722], [9.103, 9.203, 19.589], [9.119, 10.153, 15.771], [0.432, 7.872, 21.706], [3.85, 7.871, 19.632], [2.425, 0.238, 17.585], [7.686, 6.048, 16.186], [5.689, 5.03, 23.716], [0.434, 2.623, 21.711], [5.787, 6.827, 15.709], [7.461, 7.988, 19.552], [5.687, 1.214, 22.192], [9.186, 2.587, 23.664], [2.183, 7.839, 23.661], [5.686, 10.278, 23.718], [2.187, 10.28, 23.72], [3.935, 0.1, 21.9], [7.435, 2.622, 21.708], [6.499, 4.336, 17.046], [9.82, 5.604, 18.561], [7.511, 2.607, 19.594], [0.351, 2.489, 19.211], [4.067, 2.542, 19.608], [2.188, 1.729, 20.008], [0.371, 7.296, 18.124], [0.436, 9.127, 23.29], [7.436, 9.127, 23.289], [9.187, 10.277, 23.72], [2.775, 5.986, 15.796], [5.873, 3.805, 19.742], [2.17, 6.906, 20.129], [8.965, 0.053, 18.024], [9.061, 3.834, 19.378], [7.437, 0.097, 21.902], [5.533, 5.332, 18.5], [4.087, 7.574, 15.974], [9.185, 7.836, 23.658], [5.684, -0.067, 18.235], [9.434, 5.332, 16.69], [7.438, 3.88, 23.288], [5.586, 9.102, 19.674], [9.185, 5.03, 23.718], [4.171, 9.413, 16.999], [0.437, 3.879, 23.295], [0.512, 10.319, 18.358], [5.685, 2.59, 23.66], [9.1, 6.702, 20.118], [0.437, 0.096, 21.9], [0.438, 5.344, 21.902], [2.185, 2.589, 23.665], [9.188, 6.463, 22.188], [3.927, 7.874, 21.706], [0.962, 4.41, 18.628], [3.935, 5.348, 21.901], [5.682, 1.284, 20.051], [4.047, 6.15, 13.377], [3.758, 7.517, 12.803], [1.746, 2.283, 17.547], [5.96, 1.432, 14.667], [7.918, 1.082, 12.874], [9.391, 2.392, 14.575], [7.4, 6.452, 18.181], [8.448, 9.172, 14.819], [4.159, 1.317, 17.998], [10.439, 7.24, 12.393], [7.234, 1.319, 18.014], [3.97, 3.618, 15.775], [1.615, 0.351, 15.794], [8.346, 3.597, 12.325], [8.439, 7.774, 15.38], [5.865, 3.312, 15.36], [7.523, 4.63, 14.766], [2.986, 4.482, 14.025], [9.12, 9.116, 13.391], [0.63, 8.481, 19.589], [2.331, 4.378, 17.031], [9.171, 1.33, 19.961], [3.76, 4.188, 18.476], [7.141, 4.982, 12.896], [7.326, 9.252, 17.817], [0.425, 1.937, 15.793]]}, "run_times": ["melt and quench of 2 cells with the learned potential PET-MAD, 64 runs (169 atoms): 2,249 to 5,240 s each on 4 vCPUs (AMD EPYC, Intel Xeon).", "r²SCAN relaxation, 126 runs (169 atoms): 118 to 813 s each on 16 vCPUs (AMD EPYC, Intel Xeon).", "HSE06 single point, 3 runs (169 atoms): 500 to 731 s each on 16 vCPUs (AMD EPYC)."]}